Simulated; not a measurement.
{"formula": "V2FePtN", "space_group": "P4/mmm", "property": "electric field gradients and quadrupole couplings", "method": {"name": "r²SCAN", "program": "dft", "known_error": "In our tests on 74 crystals, none a known magnet or with a U, 83 quadrupole couplings lay typically 10% from the measured ones, but small ones can be far off, and in four salts with nearly degenerate d orbitals Fe's Mössbauer splittings were mostly 1.6 to 3 times too large."}, "notes": ["The gradients are for atoms at rest. Vzz is the tensor's principal value of largest size. A coupling is the size of eQVzz/h, for the isotope's tabulated quadrupole moment Q (Stone, IAEA, INDC(NDS)-0833, 2021).", "Spin–orbit coupling is left out, which can move the gradients at and beside Pt. In our tests it moved some heavy elements' by next to nothing, and Bi's in Bi₂Se₃ by over half.", "The gradients are those of the magnetic state, whose order, uneven filling of the orbitals or slight distortion can give a site a gradient or an asymmetry that the structure's symmetry forbids. Where it makes a site's atoms differ, the largest is given. An NQR line leaves out the hyperfine field of that order, which would split it.", "The remaining notes are on the crystal's structure and ground state.", "r²SCAN can give a metal moments that are too large, or that the real one lacks, and can choose the wrong order."], "caution": "Some of these results are doubtful; see the notes after them.", "structure": {"cell": {"a": 3.931, "c": 3.863}, "sites": [["V", "2e", 0, 0.5, 0.5], ["Fe", "1a", 0, 0, 0], ["Pt", "1c", 0.5, 0.5, 0], ["N", "1b", 0, 0, 0.5]], "relaxed_in": "r²SCAN", "starting_structure": "a calculated one from the Open Quantum Materials Database"}, "values": {"sites": {"V": {"Vzz_1e21_V_per_m2": -6.1, "asymmetry": 0.47, "Vzz_axis": "at right angles to c (towards a neighbouring N)", "isotope": "51V", "quadrupole_coupling_size_MHz": 7.67, "highest_NQR_line_MHz": 1.6}, "Fe": {"Vzz_1e21_V_per_m2": -2.95, "asymmetry": 0.0}, "Pt": {"Vzz_1e21_V_per_m2": null}, "N": {"Vzz_1e21_V_per_m2": 2.92, "asymmetry": 0.0, "isotope": "14N", "quadrupole_coupling_size_MHz": 1.44, "highest_NQR_line_MHz": 1.08}}}, "ground_state": {"method": "r²SCAN", "program": "dft", "energy_above_hull_meV_per_atom": 137, "magnetic_order": "ferrimagnetic"}, "notes_on_the_results": {"notes": ["In 10²¹ V/m², Vzz comes out as −1.36 (asymmetry 0.00) at Pt. That isn't given as a value, since it's what is left of large parts that cancel, on which our codes have disagreed.", "By Löwdin's projections, V's d orbitals hold 3.87 electrons, and dxy + dx²−y² − (dxz + dyz)/2 − dz² is +0.15, with z along the axis of Vzz. These counts move charge from anions to cations, so they compare only between sites with like neighbours, and to about 0.03 electron. A positive imbalance makes Vzz more positive, but uneven p orbitals, which aren't counted, often outweigh it.", "At Fe and N, a coarser mesh of k-points may change the gradient by up to a quarter, or by 0.04 × 10²¹ V/m² where it is small."]}, "run_times": {"this_property": ["r²SCAN single point with electric field gradients (5 atoms, 6,300 k-points, spin-polarised): 52 s on 16 vCPUs (Intel Xeon).", "r²SCAN single point with electric field gradients (5 atoms, 3,168 k-points, spin-polarised): 2.2 min on 4 vCPUs (Intel Xeon).", "r²SCAN single point (5 atoms, 1,458 k-points, spin-polarised): 53 s on 4 vCPUs (Intel Xeon).", "Together these used 26 vCPU-minutes."]}}